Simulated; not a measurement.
{"property": "formation energy and charge levels of a defect in a 2D semiconductor or insulator", "host": "monolayer MoS₂ (2H)", "formula": "MoS2", "defect": "an adatom of Mo", "symbol": "Mo_ad", "series": ["Adatoms on monolayer MoS₂, with what is put in changing", "Monolayers with Mo as an adatom, with the host changing", "Mo_ad in monolayer MoS₂, with the biaxial strain changing"], "method": "Plane-wave PAW DFT in our DFT code, on a free-standing monolayer that repeats only in its plane, with no symmetry and no vibrations. r²SCAN+rVV10 made 129 rough relaxations in a cell of 48 sites at one k-point, from different sites, remade bonds, random moves and net spins, and from the lowest neutral shapes among 120 relaxations in the learned potential PET-MAD and in another. r²SCAN+rVV10 relaxed the lowest few at each charge in the main cell of 108 sites at Γ, and HSE06, which has no dispersion here, relaxed the lowest few of those, and each charge's shape at the next. r²SCAN+rVV10 also tried HSE06's lowest. rev-vdW-DF2 relaxed only r²SCAN+rVV10's lowest, or failing that HSE06's. Each of these three functionals has its own lattice, which is held. Forces were brought under 0.025 eV/Å. The charges from −2 to +2 were tried. The screened hybrid is a single point on HSE06's structure. It is r²SCAN with a share of exact exchange that follows the sheet's calculated screening, from 6% at short range to 100% at long range. Spin–orbit coupling is only in the values that name it, which are single points with any moment along the normal. Each listed charge's lowest state in the main cell was tested by our DFT code's search for lower electronic states. A charged cell is corrected to a lone defect by our own form of the dielectric-slab correction (after Komsa and others, Phys. Rev. X 4, 031044), with r²SCAN+rVV10's static polarisabilities and the far atoms' potentials. The large cell has 243 sites.", "lab_check_and_known_error": "This kind missed its lab check for levels, sites and ionisation energies, and passed it for the type of doping. The levels were measured by tunnelling in Mo and W dichalcogenides on substrates, while these sheets are free, and are themselves uncertain by 0.1 to 0.35 eV. With spin–orbit shifts added, HSE06's one-electron levels missed 21 measured depths by 0.30 eV on average (14% of the gap, against a mark of 10%), mostly by being shallower, and ordered 87% of clearly different pairs rightly. Its charge transition levels missed 12 by 0.29 eV (15%), the screened hybrid's by 0.27 (14%), and both ordered only 55% rightly. HSE06 had the measured type of doping in 24 of 26 cases, and the site, shape or spin in 10 of 14, some of them measured on thicker crystals, and two hosts' ionisation energies missed by 3% on average. Before doubtful measurements were set aside those were 25 of 29, 10 of 15 and, for three hosts, 6%. No formation energy was checked against a measurement. In r²SCAN+rVV10, and mostly in Mo and W dichalcogenides, a cell about twice as large moved formation energies and levels by 0.02 eV on average (under 1% of the mean energy or gap), though a shallow carrier's can move by 0.2. In that functional VASP repeated 49 formation energies to 0.02 eV on average (0.7% of their mean size), and 99 levels to under 0.01 eV (0.3% of the gap). In 59 cases from across this kind, a search with three times the starts found an HSE06 state that was over 0.1 eV lower (4% of a typical gap) at 10 of 195 charges, by up to 0.85 eV, though at none in a Mo or W dichalcogenide.", "definitions": "A defect counts as named while its guests stay near their sites and no other atom leaves its own by most of a bond. Other defects of the same atoms, such as swaps, weren't searched in full. Charge transition levels are thermodynamic, between the lowest shapes and spins found at each charge, and include the weakly screened energy of charging a sheet in vacuum. Of the band gaps, only the screened hybrid's and G₀W₀'s have that energy too, so a level just beyond another method's edge (a negative depth) can be inside a free sheet's gap. The screened hybrid's depths can be a few tenths of an eV too large, as its gap is mostly wider than G₀W₀'s and lacks spin–orbit coupling. A substrate or a dielectric would narrow the gap, and make donors and acceptors shallower. A carrier spreads over the cell if its mean weight on the outer half of the atoms is over 60% of that on all. A charge that is only such a carrier isn't counted, and a method that doesn't hold a charge has no value for its levels. A defect that is positive at mid-gap acts as a donor, and one that is negative as an acceptor, while a neutral one may still be a deep trap. There two charges are given where a level lies within 0.1 eV, and a neutral defect's spread carrier counts as given up. The screening length is 2π times the in-plane polarisability. One-electron levels are Kohn–Sham eigenvalues above that method's valence band, aligned by the far atoms with no charge correction. They're among the ten bands on either side of the last filled one, less those that spread over the cell. Without spin or spin–orbit coupling each holds two electrons. HSE06's solid reservoirs have r²SCAN+rVV10's cells, which are scaled to its own minimum unless they hold layers, chains or molecules. In a limit that is rich in one of the host's elements, the monolayer sets the other's, and no further compound is considered. A method in which the monolayer is unstable against its elements has no such limits. Heights count from the bent sheet, and nearest atoms are in Å from the defect's middle, with z along the normal. Moments are Hirshfeld's. A small v is a vacancy.", "notes": ["In HSE06 and r²SCAN+rVV10 neutral Mo_ad is metastable, since the same atoms are lower as another defect, which is described at the end. No barrier between them was calculated, and no other neutral value is of that form.", "Mo_ad(0) is counted, in r²SCAN+rVV10 and the runs that start from it, with a net spin of 4 μB and another shape. There: One Mo lies 1.28 Å beyond the sheet's outer plane of atoms, in line with a site of Mo along the normal, with 3 S at 2.27 and 2.36 (×2) Å and 1 Mo at 2.82 Å.", "Mo_ad(0) has another spin within 0.05 eV in HSE06, so its spin is undecided.", "In HSE06 the level to the charge +2 lies well inside the valence band, and isn't listed.", "In HSE06 the level to the charge -2 lies well inside the conduction band, and isn't listed."], "host_values": {"lattice_constants_Å": {"HSE06": [3.15], "r²SCAN+rVV10": [3.172], "rev-vdW-DF2": [3.17]}, "bonds_in_HSE06_Å": {"Mo–S": [2.39]}, "band_gap_eV": {"HSE06": 2.22, "screened hybrid": 2.75, "r²SCAN+rVV10": 1.77, "rev-vdW-DF2": 1.73, "r²SCAN+rVV10 with spin–orbit coupling": 1.73, "G₀W₀ from r²SCAN, on HSE06's structure": 2.49}, "valence_band_from_the_vacuum_eV": {"HSE06": -6.38, "screened hybrid": -6.66, "r²SCAN+rVV10": -6.16, "rev-vdW-DF2": -6.16, "r²SCAN+rVV10 with spin–orbit coupling": -6.12}, "static_screening_length_in_r²SCAN+rVV10_Å": 42.2, "formation_energy_eV_per_formula_unit": {"HSE06": -2.92, "r²SCAN+rVV10": -2.78, "rev-vdW-DF2": -2.68}}, "formation_energy_when_neutral_eV": {"caution": "Some of these results are doubtful; see the notes after them.", "from bcc Mo": {"HSE06": 4.63, "r²SCAN+rVV10": 4.8, "rev-vdW-DF2": 5.03, "r²SCAN+rVV10 in the large cell": 4.79}, "Mo-rich": {"HSE06": 4.63, "r²SCAN+rVV10": 4.8, "rev-vdW-DF2": 5.03}, "S-rich": {"HSE06": 7.55, "r²SCAN+rVV10": 7.57, "rev-vdW-DF2": 7.7}, "notes_on_the_results": {"caution": ["At the charge 0, r²SCAN+rVV10 has another shape or spin than HSE06, and rev-vdW-DF2 starts from that. At the charge 0 the same atoms were 1.1 eV lower as another defect, in HSE06, which isn't counted."]}}, "energy_released_as_the_free_neutral_atom_joins_the_sheet_eV": {"HSE06": 0.64, "r²SCAN+rVV10": 1.19, "rev-vdW-DF2": 1.73, "r²SCAN+rVV10 in the large cell": 1.2}, "charge_with_the_Fermi_level_at_mid_gap": {"HSE06": "+1", "screened hybrid": "+1", "r²SCAN+rVV10": "+1", "rev-vdW-DF2": "+1 or 0"}, "charges_stable_within_the_gap": {"HSE06": [1, 0], "screened hybrid": [1, 0, -1]}, "charge_transition_levels": [{"transition": "(+1/0)", "caution": "Some of these results are doubtful; see the notes after them.", "from_the_vacuum_eV": {"HSE06": -4.82, "screened hybrid": -4.95, "r²SCAN+rVV10": -5.04, "rev-vdW-DF2": -5.35, "r²SCAN+rVV10 with spin–orbit coupling": -5.04, "r²SCAN+rVV10 in the large cell": -5.03}, "above_the_valence_band_eV": {"HSE06": 1.55, "screened hybrid": 1.71, "r²SCAN+rVV10": 1.12, "rev-vdW-DF2": 0.81, "r²SCAN+rVV10 with spin–orbit coupling": 1.08, "r²SCAN+rVV10 in the large cell": 1.13}, "below_the_conduction_band_eV": {"HSE06": 0.67, "screened hybrid": 1.04, "r²SCAN+rVV10": 0.65, "rev-vdW-DF2": 0.91, "r²SCAN+rVV10 with spin–orbit coupling": 0.65, "r²SCAN+rVV10 in the large cell": 0.64}, "notes_on_the_results": {"caution": ["At the charge 0, r²SCAN+rVV10 has another shape or spin than HSE06, and rev-vdW-DF2 starts from that. At the charge 0 the same atoms were 1.1 eV lower as another defect, in HSE06, which isn't counted."]}}, {"transition": "(0/-1)", "caution": "Some of these results are doubtful; see the notes after them.", "from_the_vacuum_eV": {"HSE06": -3.99, "screened hybrid": -4.11, "r²SCAN+rVV10": -4.26, "rev-vdW-DF2": -4.48, "r²SCAN+rVV10 with spin–orbit coupling": -4.26, "r²SCAN+rVV10 in the large cell": -4.27}, "above_the_valence_band_eV": {"HSE06": 2.39, "screened hybrid": 2.55, "r²SCAN+rVV10": 1.9, "rev-vdW-DF2": 1.68, "r²SCAN+rVV10 with spin–orbit coupling": 1.86, "r²SCAN+rVV10 in the large cell": 1.89}, "below_the_conduction_band_eV": {"HSE06": -0.17, "screened hybrid": 0.21, "r²SCAN+rVV10": -0.13, "rev-vdW-DF2": 0.05, "r²SCAN+rVV10 with spin–orbit coupling": -0.13, "r²SCAN+rVV10 in the large cell": -0.12}, "notes_on_the_results": {"caution": ["At the charge 0, r²SCAN+rVV10 has another shape or spin than HSE06, and rev-vdW-DF2 starts from that. At the charge 0 the same atoms were 1.1 eV lower as another defect, in HSE06, which isn't counted."]}}], "agreement_of_the_methods": "HSE06, r²SCAN+rVV10 and rev-vdW-DF2 agree on the sign of the formation energy from the elements, and span 0.40 eV, or 8% of the largest. HSE06, screened hybrid, r²SCAN+rVV10 and rev-vdW-DF2 agree on its charge at mid-gap, though a level lies close to there. From the vacuum, the 4 functionals' (+1/0) levels span 0.53 eV, or 24% of HSE06's gap. From the vacuum, the 4 functionals' (0/-1) levels span 0.49 eV, or 22% of HSE06's gap.", "states": [{"charge": 1, "method": "HSE06", "net_spin_μB": 5, "structure": "One Mo lies 1.67 Å beyond the sheet's outer plane of atoms, in line with a site of Mo along the normal, with 3 S at 2.51 Å and 1 Mo at 3.18 Å.", "largest_moments_μB": ["Mo 4.11", "S 0.11", "S 0.11", "S 0.11", "Mo 0.08", "Mo 0.06", "Mo 0.06"], "Bader_charges_e": ["Mo +0.90"], "one_electron_levels_in_the_gap_eV": {"HSE06": ["0.13: up, filled, 74% on Mo, 26% on S", "0.32 (×2): up, filled, 78% on Mo, 22% on S", "2.10: up, empty, 74% on Mo, 26% on S"], "r²SCAN+rVV10 with spin–orbit coupling": ["0.26: filled", "0.33 (×2): filled", "1.55: empty", "1.63: empty", "1.71: empty"]}, "charge_correction_eV": 0.93, "nearest_atoms": ["Mo 0.00 0.00 3.26", "S 0.00 1.90 1.61", "S -1.64 -0.95 1.62", "S 1.64 -0.95 1.62", "Mo 0.00 0.00 0.09"], "next_states_found": [{"higher_by_eV": {"HSE06": 0.18}, "net_spin_μB": 5, "structure": "One Mo lies 1.91 Å beyond the sheet's outer plane of atoms, in a hollow, with 3 S at 2.64 Å."}]}, {"charge": 0, "method": "HSE06", "net_spin_μB": 6, "structure": "One Mo lies 1.80 Å beyond the sheet's outer plane of atoms, in line with a site of Mo along the normal, with 3 S at 2.57 Å and 1 Mo at 3.33 Å.", "largest_moments_μB": ["Mo 4.49", "Mo 0.38", "S 0.12", "S 0.12", "S 0.12", "Mo 0.08", "Mo 0.08"], "Bader_charges_e": ["Mo +0.66"], "one_electron_levels_in_the_gap_eV": {"HSE06": ["0.22: up, filled, 82% on Mo, 18% on S", "0.68 (×2): up, filled, 80% on Mo, 20% on S", "1.79: up, filled, 72% on Mo, 28% on S"], "r²SCAN+rVV10 with spin–orbit coupling": ["0.06: filled", "0.50: filled", "0.64: filled", "0.77: filled", "1.05: filled", "1.65: empty", "1.69: empty"]}, "nearest_atoms": ["Mo 0.00 0.00 3.38", "S 1.61 -0.93 1.61", "S 0.00 1.86 1.61", "S -1.61 -0.93 1.61", "Mo 0.00 0.00 0.05"], "next_states_found": [{"higher_by_eV": {"HSE06": 0.01}, "net_spin_μB": 4, "structure": "One Mo lies 1.33 Å beyond the sheet's outer plane of atoms, in line with a site of Mo along the normal, with 3 S at 2.29 and 2.39 (×2) Å and 1 Mo at 2.87 Å. Of the host's atoms, these have drawn apart: Mo–S from 2.39 to 2.84 Å."}]}, {"charge": -1, "method": "HSE06", "net_spin_μB": 3, "structure": "One Mo lies 1.20 Å beyond the sheet's outer plane of atoms, in line with a site of Mo along the normal, with 3 S at 2.26 (×2) and 2.28 Å and 1 Mo at 2.70 Å.", "largest_moments_μB": ["Mo 2.23", "Mo 0.25", "Mo 0.12", "Mo 0.11", "Mo 0.08", "Mo 0.07", "S 0.07"], "Bader_charges_e": ["Mo +0.80"], "one_electron_levels_in_the_gap_eV": {"HSE06": ["0.40: up, filled, 74% on Mo, 26% on S", "0.48: up, filled, 72% on Mo, 28% on S", "0.91: up, filled, 65% on Mo, 35% on S", "1.16: up, filled, 72% on Mo, 28% on S", "1.20: up, filled, 74% on Mo, 26% on S", "1.49 (×2): down, filled, 66% on Mo, 34% on S"], "r²SCAN+rVV10 with spin–orbit coupling": ["0.50: filled", "0.60: filled", "0.89: filled", "1.05 (×2): filled", "1.26 (×2): filled"]}, "charge_correction_eV": 0.69, "nearest_atoms": ["Mo 0.00 0.00 2.84", "S 1.80 -0.88 1.79", "S -1.80 -0.88 1.79", "S 0.00 1.99 1.73", "Mo 0.00 0.10 0.14"], "next_states_found": [{"higher_by_eV": {"HSE06": 0.2}, "net_spin_μB": 1, "structure": "One Mo lies 1.17 Å beyond the sheet's outer plane of atoms, in line with a site of Mo along the normal, with 3 S at 2.24 (×2) and 2.27 Å and 1 Mo at 2.67 Å. Its moments are opposed (a broken-symmetry state), so this isn't a true gap between multiplets."}, {"higher_by_eV": {"HSE06": 0.24}, "net_spin_μB": 3, "structure": "One Mo lies 1.08 Å beyond the sheet's outer plane of atoms, in a hollow, with 3 S at 2.24 Å and 3 Mo at 3.16 Å."}]}], "lowest_neutral_shapes_of_the_search": [{"method": "r²SCAN+rVV10, roughly, in the small cell", "above_the_lowest_eV": 0.0, "net_spin_μB": 4, "structure": "One Mo lies 1.28 Å beyond the sheet's outer plane of atoms, in line with a site of Mo along the normal, with 3 S at 2.27 and 2.35 (×2) Å and 1 Mo at 2.82 Å."}, {"method": "r²SCAN+rVV10, roughly, in the small cell", "above_the_lowest_eV": 0.02, "net_spin_μB": 6, "structure": "One Mo lies 1.71 Å beyond the sheet's outer plane of atoms, in line with a site of Mo along the normal, with 3 S at 2.51 Å and 1 Mo at 3.24 Å."}, {"method": "r²SCAN+rVV10, roughly, in the small cell", "above_the_lowest_eV": 0.14, "net_spin_μB": 6, "structure": "One Mo lies 1.89 Å beyond the sheet's outer plane of atoms, in a hollow, with 3 S at 2.62 Å."}, {"method": "r²SCAN+rVV10, roughly, in the small cell", "above_the_lowest_eV": 0.29, "net_spin_μB": 4, "structure": "One Mo lies 1.26 Å beyond the sheet's outer plane of atoms, in a hollow, with 3 S at 2.27 and 2.33 (×2) Å and 3 Mo at 3.29, 3.31 and 3.40 Å."}], "the_same_neutral_atoms_as_another_defect": {"lower_by_eV": {"HSE06": 1.07, "r²SCAN+rVV10": 1.27}, "method": "HSE06", "net_spin_μB": 0, "structure": "One S lies 2.13 Å outwards and 0.39 Å sideways from a site of S, with 1 Mo at 2.11 Å. From it, that site's other neighbours are 3 Mo at 3.85 and 4.33 (×2) Å. One Mo lies 0.35 Å outwards and 0.74 Å sideways from a site of S, with 3 S at 2.11 and 2.46 (×2) Å and 4 Mo at 2.60 (×2), 3.06 and 3.44 Å."}, "run_times": ["r²SCAN+rVV10 single point in our DFT code (48 atoms): 16 s on 4 vCPUs (AMD EPYC).", "r²SCAN+rVV10 rough relaxations of the search, up to eight in turn, in our DFT code, 21 runs (49 atoms): 58 to 3,365 s each on 4 vCPUs (AMD EPYC, Intel Xeon).", "relaxations with a learned potential, and not DFT (49 atoms): 7 s on one shared H100.", "relaxations with the learned potential PET-MAD, and not DFT (49 atoms): 218 s on 16 vCPUs (AMD EPYC).", "r²SCAN+rVV10 single point in our DFT code, 7 runs (108 to 109 atoms): 25 to 88 s each on 16 vCPUs (AMD EPYC, Intel Xeon).", "r²SCAN+rVV10 relaxation in our DFT code, 19 runs (109 atoms): 35 to 132 s each on 16 vCPUs (AMD EPYC).", "HSE06 single point in our DFT code (108 atoms): 13 s on one H200.", "HSE06 relaxation in our DFT code, 12 runs (109 atoms): 14 to 57 s each on one H200.", "HSE06 relaxation in our DFT code, 7 runs (109 atoms): 18 to 44 s each on one H100.", "r²SCAN+rVV10 search for a lower electronic state in our DFT code, 7 runs (109 atoms): 116 to 283 s each on 16 vCPUs (AMD EPYC, Intel Xeon).", "HSE06 search for a lower electronic state in our DFT code, 5 runs (109 atoms): 27 to 51 s each on one H200.", "screened hybrid single point in our DFT code (108 atoms): 22 s on one H200.", "screened hybrid single point with a search for a lower electronic state in our DFT code, 3 runs (109 atoms): 92 to 95 s each on one H100.", "rev-vdW-DF2 single point in our DFT code (108 atoms): 21 s on 16 vCPUs (AMD EPYC).", "rev-vdW-DF2 relaxation with a search for a lower electronic state in our DFT code, 5 runs (109 atoms): 103 to 249 s each on 16 vCPUs (AMD EPYC, Intel Xeon).", "r²SCAN+rVV10 spin–orbit single point in our DFT code (108 atoms): 10 s on one H200.", "r²SCAN+rVV10 spin–orbit single point with a search for a lower electronic state in our DFT code, 4 runs (109 atoms): 29 to 51 s each on one H200.", "r²SCAN+rVV10 single point in our DFT code (243 atoms): 14 s on one H200.", "r²SCAN+rVV10 relaxation in our DFT code, 3 runs (244 atoms): 22 to 27 s each on one H200.", "screened hybrid single point with a search for a lower electronic state in our DFT code, 2 runs (109 atoms): 62 to 78 s each on one H200.", "HSE06 search for a lower electronic state in our DFT code, 2 runs (109 atoms): 32 to 39 s each on one H100.", "r²SCAN+rVV10 relaxation in our DFT code, 2 runs (244 atoms): 22 to 23 s each on one H100.", "r²SCAN+rVV10 spin–orbit single point with a search for a lower electronic state in our DFT code (109 atoms): 37 s on one H100."]}